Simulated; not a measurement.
{"formula": "Y4MgZn5", "space_group": "P4/mmm", "property": "optical response and colour of a metal", "method": {"name": "r²SCAN", "program": "dft", "known_error": "In our tests on 21 metals, its reflectance near 633 nm missed the measured one by 4 percentage points in the median, but by 19 to 28 in copper, TiN and AuAl₂, and in an earlier test by 38 in VN."}, "notes": ["The spectrum is that of independent particles, without local fields or spin–orbit coupling. The free electrons' damping isn't calculated, but taken as 0.1 eV. The transitions between bands are smeared by 0.1 eV, and their lifetimes, which would smooth peaks and dips, are left out.", "A reflectance is a flat surface's at normal incidence, and the colour is that of its mirror reflection in daylight. They and ε are means over polarisations. The film is free-standing and has that mean ε, and the sunlight is AM1.5G. The sphere is far smaller than the wavelength, and a value for a range is a mean over photon energy.", "The lowest plasmon is taken as the first energy at which ε₁ rises through zero with an ε₂ under 2, or under 5 if that zero is sharp. The strongest peak of energy loss can lie far higher. Over 8 eV ε₁ often grazes zero, so the plasmon can be many eV wide, and another zero could have counted. Its energy hasn't been tested against measurement."], "values": {"unscreened_plasma_energy_of_free_electrons_eV": 3.54, "least_unscreened_plasma_energy_over_polarisations_eV": 3.04, "polarisation_of_plasmon_and_onset": "across c", "lowest_plasmon_eV": 12.87, "interband_onset_eV": null, "reflectance_percent": {"450 nm": 52, "550 nm": 55, "633 nm": 57, "650 nm": 58}, "permittivity_at_633_nm": {"ε1": -4.7, "ε2": 18}, "interband_ε2": {"0.5 eV": 63, "0.75 eV": 39, "1 eV": 33, "1.25 eV": 28, "1.5 eV": 25, "2 eV": 17, "3 eV": 13, "5 eV": 5.0}, "plasmonic_quality_−ε1/ε2_at_633_nm": 0.26, "colour_CIELAB": {"L*": 79, "a*": 0, "b*": 3, "C*": 3}, "sunlight_absorbed_by_an_opaque_piece_percent": 40, "daylight_through_a_10_nm_film_percent": 27, "width_of_hyperbolic_range_eV": 0.0, "absorption_of_a_small_sphere_in_water_um2_per_um3": {"400 to 700 nm": 18, "700 to 1350 nm": 5.4}, "mean_interband_ε2_from_800_to_2500_nm": 35}, "structure": {"cell": {"a": 3.512, "c": 17.508}, "sites": [["Y", "2g", 0, 0, 0.1921], ["Y", "2g", 0, 0, 0.3972], ["Mg", "1a", 0, 0, 0], ["Zn", "1d", 0.5, 0.5, 0.5], ["Zn", "2h", 0.5, 0.5, 0.0857], ["Zn", "2h", 0.5, 0.5, 0.2953]], "relaxed_in": "r²SCAN", "starting_structure": "a calculated one from the Alexandria database"}, "ground_state": {"method": "r²SCAN", "program": "dft", "energy_above_hull_meV_per_atom": 61, "magnetic_order": "none"}, "notes_on_the_results": {"notes": ["The free electrons' plasma energy is 3.54 eV (3.8 across c and 3.0 along c). The plasmon is given for light polarised across c, where the crystal conducts best. With the transitions between bands, the lowest plasmon lies at 12.87 eV, where that polarisation's ε₁ rises through zero and ε₂, with the free electrons' part, is 0.32.", "For light polarised across c, the ε₂ of the transitions between bands is already over 1 at 0.3 eV, the lowest energy that is looked at, so no onset is given. A clear window, in which it stays under 1 just above the plasmon, is looked for only where the plasmon lies under 5 eV.", "At 633 nm, depending on the polarisation, it reflects 56% across c and 60% along c, a contrast of 4 points.", "The absorption of a small sphere of it in water has no strong, clear peak between 0.5 and 5 eV, but rises to 104 μm² per μm³ by 5 eV. The sphere's plasmon needs ε₁ near −3.5 and a small ε₂.", "From 1.00 eV to 1.05 eV, ε₁ is negative for one polarisation and positive for another. But to count as hyperbolic it has to be larger in size than ε₂ in both, and no such range is 0.05 eV wide. Within that stretch it comes nearest at 1.04 eV, where ε is −5.4 + 37i across c and 0.28 + 31i along c."]}, "run_times": {"this_property": ["r²SCAN single point with independent-particle optics (10 atoms, 288 k-points, 142 bands, k·p interpolation between the k-points): 89 s on 4 vCPUs (AMD EPYC)."]}}